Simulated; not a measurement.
{"formula": "LaRuRh2B", "space_group": "P4/mmm", "property": "orbital make-up of the electronic states", "method": {"name": "r²SCAN, with Löwdin's projections of the states", "program": "our DFT code", "known_error": "In our tests on 61 crystals, our DFT code and VASP agreed within 0.05 eV on a centre and 1 point on a share nine times in ten, but another choice of orbitals often changes a share by 10 to 60% of itself, and typically moves a centre by 0.1 eV, or by 0.3 for an early metal's d and 0.7 for a metal's p."}, "notes": ["Our DFT code projects the states on free atoms' orbitals, made orthogonal by Löwdin's method, and our own script averages over energy, so counts and shares are approximate.", "A shell's centre is the mean energy of the middle 80% of its filled states, over all its element's atoms, and its marks are the means around their 10% and 90% points. Its count includes its share of the bonds, so a formally empty shell has one too.", "Energies are from the Fermi level, and states are counted down to −12 eV, or −17 for La 5d and B 2p. A shell may have gaps between its marks, so its centre is a mean and needn't be a level. Weight in a distant band can pull a mark far out, and the centre too.", "Densities of states are of both spins, and are converged to about 5%, except beside narrow peaks and in dips. Those at the Fermi level are averaged over about 0.1 eV, so beside a steep edge they take in its tail.", "The rest of the states lies in shells that aren't named, such as most elements' outer s, or in no orbital, as between the atoms. Most metals' empty p shells aren't projected on, so their neighbours' counts and shares take in part of that weight.", "The d shell of La is wide enough to take in part of the neighbours' states, so its weight in the filled states and at the Fermi level can be too high.", "The f shell of La is empty in the free atom, so its count is mixed in from other states, and its weight in the filled states and at the Fermi level depends much on the projection."], "values": {"filled_shells": {"La 5d": {"electrons_per_atom": 2.2, "centre_eV": -2.51, "lower_mark_eV": -4.8, "upper_mark_eV": -0.7}, "La 4f": {"electrons_per_atom": 0.3, "centre_eV": -1.71, "lower_mark_eV": -3.8, "upper_mark_eV": -0.6}, "Ru 4d": {"electrons_per_atom": 7.3, "centre_eV": -1.82, "lower_mark_eV": -4.5, "upper_mark_eV": -0.5}, "Rh 4d": {"electrons_per_atom": 8.2, "centre_eV": -2.53, "lower_mark_eV": -4.7, "upper_mark_eV": -1.0}, "B 2p": {"electrons_per_atom": 2.4, "centre_eV": -4.0, "lower_mark_eV": -5.7, "upper_mark_eV": -1.1}}, "states_at_the_fermi_level_per_eV_per_atom": 0.68, "mean_states_per_eV_per_atom_in_ranges_from_the_fermi_level": {"−1.5 to 0 eV": 1.12, "−0.3 to 0 eV": 0.66, "0 to 0.3 eV": 0.75, "0 to 1.5 eV": 0.28}, "shares_at_the_fermi_level_percent": {"Rh 4d": 55, "Ru 4d": 33, "La 5d": 4, "B 2p": 2, "the rest": 6}, "states_at_the_fermi_level_per_eV_per_atom_of_its_element": {"La 5d": 0.14, "La 4f": 0.017, "Ru 4d": 1.11, "Rh 4d": 0.94, "B 2p": 0.065}}, "structure": {"cell": {"a": 4.246, "c": 4.278}, "sites": [["La", "1a", 0, 0, 0], ["Ru", "1c", 0.5, 0.5, 0], ["Rh", "2e", 0, 0.5, 0.5], ["B", "1d", 0.5, 0.5, 0.5]], "relaxed_in": "r²SCAN", "starting_structure": "a calculated one from the Alexandria database"}, "ground_state": {"method": "r²SCAN", "program": "our DFT code", "energy_above_hull_meV_per_atom": 104, "magnetic_order": "none"}, "notes_on_the_results": {"notes": ["Within 1.5 eV of the Fermi level the density of states, per eV and atom and averaged over about 0.1 eV, is highest (1.66) at −0.90 eV. Within 1.5 eV of the Fermi level it is lowest (0.055) at +0.95 eV."]}, "run_times": {"this_property": ["Our DFT code, r²SCAN single point with density of states (5 atoms, 648 k-points, 3,840-point k-mesh for the density of states): 24 s on 4 vCPUs (Intel Xeon)."]}}